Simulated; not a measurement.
{"formula": "Sr2GeO4", "space_group": "Fddd", "property": "point defect", "of": {"defect": "interstitial Sr"}, "method": {"name": "HSE06 supercell at one k-point, with the atoms held where r²SCAN left them after a search in PBEsol, and corrected for its size", "program": "VASP 6.6.1, with our DFT code for the band gap and the permittivities, and pydefect 0.10.1 for the correction"}, "notes": ["Charges from +2 to 0 were calculated, in a supercell of 56 atoms whose images lie 10.5 Å apart. There, at one mean-value k-point, away from Γ, VASP relaxed six defect structures with PBEsol, and then, with r²SCAN, the best at each charge that the defect held. A relaxation stops, often at its first step in the second functional, once it is predicted to gain under 4 meV more in the first or 8 meV in the second, and that gain is counted. One that runs out of steps may have up to 50 meV left. The size correction (after Kumagai and Oba) uses a static permittivity of 7.5 to 9.4 by axis.", "Only its likeliest places were calculated, so a lower one may have been missed. Only the nearest neighbours are listed, so longer bonds may be left out.", "The remaining notes are on the crystal's structure and ground state.", "The gap in r²SCAN is typically 20 to 30% too narrow, by our tests."], "caution": "Some of these results are doubtful; see the notes after them.", "values": {"host_band_gap_eV": 5.23, "stable_charges": [2, 1, 0], "further_charges_may_be_stable": true, "transition_levels": [{"charges": "+2/+1", "above_valence_band_eV": 4.6, "below_conduction_band_eV": 0.63}, {"charges": "+1/0", "above_valence_band_eV": null, "below_conduction_band_eV": null}]}, "structure": {"origin_choice": 2, "cell": {"a": 6.574, "b": 10.463, "c": 13.05}, "sites": [["Sr", "16f", 0.125, 0.439, 0.125], ["Ge", "8a", 0.125, 0.125, 0.125], ["O", "32h", 0.0327, 0.2689, 0.4441]], "relaxed_in": "r²SCAN", "starting_structure": "a calculated one from the Alexandria database"}, "ground_state": {"method": "r²SCAN", "program": "our DFT code", "energy_above_hull_meV_per_atom": 22, "magnetic_order": "none"}, "notes_on_the_results": {"notes": ["VASP then ran HSE06 on two of the defect's structures and on the perfect cell, with the atoms held. Those are the states that were stable in r²SCAN or might become so, and the hybrid hasn't tested any other charge. The valence-band top is the perfect cell's highest level, moved by r²SCAN's step from its k-point to the true top, and the gap of 5.2 eV is HSE06's by our DFT code.", "As the Fermi level rises through the gap, the defect's charge goes from +2 to +1, then 0. (+2/+1) lies 4.60 eV above the valence-band top and 0.63 eV below the conduction-band bottom. (+1/0) isn't settled: at a charge of 0, a further electron may well be held like the one before it, but this method can't show by how much. It isn't known whether the defect can turn negative.", "Counting from the valence-band top, the study from r²SCAN's energies, in the same gap, has (+2/+1) at 3.78 eV; (+1/0) not settled. That study's energy at a charge of +1 isn't plain r²SCAN's, whose self-interaction tends to spread a carrier. The trapped electron's energy is taken from its orbital, as calculated in the same structure without that carrier. Not all of that study's levels are settled.", "At a charge of +2, it has 5 O at 2.23 to 2.59 Å, and one Sr atom has moved 1.0 Å away from it. At a charge of +1, with one unpaired electron and 81% of the atoms' spin on one Ge and two O, it has 5 O at 2.23 to 2.53 Å, and one Sr atom has moved 1.1 Å away from it.", "With self-interaction taken out, the study in r²SCAN traps an electron 1.45 eV from the conduction-band bottom, at a charge of +1. Methods can differ by half an eV or more on such a carrier, even on one structure.", "HSE06 often makes so wide a gap too narrow, by a few tenths of an eV or, in the widest, by over 2 eV, so levels may lie further from one edge or both than is given, and one just inside the true gap may be missed.", "The remaining notes are on the crystal's structure and ground state.", "The crystal lies 22 meV per atom above another structure of this formula, one from the Materials Project in space group Pna2_1."], "on_the_method": {"known_error": "This sort of defect wasn't checked systematically, but donors' levels deeper than 0.1 eV were 0.3 eV from measured ones on average, and anion vacancies' 0.5 eV."}}, "run_times": {"this_property": ["Our DFT code, r²SCAN single point (14 atoms, 45 k-points): 10 s on 4 vCPUs (AMD EPYC).", "Our DFT code, HSE06 single point with band energies (14 atoms, 3×3×3 k-mesh, bands at 2 k-points): 27 s on 16 vCPUs (AMD EPYC).", "Our DFT code, r²SCAN single point with band energies (14 atoms, 5×5×5 k-mesh, bands at 4 k-points): 11 s on 4 vCPUs (AMD EPYC).", "Our DFT code, r²SCAN DFPT Γ-point phonons, permittivity and Born charges with their ground state (14 atoms, 45 k-points, further k-points of its own for the field's response): 28 s on 16 vCPUs (AMD EPYC).", "pydefect, finite-size charge corrections, 10 runs: 2 to 3 s each on 4 vCPUs, summing to 24 s.", "Its runs, timed or not, include those on the perfect crystal, and the semilocal search for the defect's structures."]}}